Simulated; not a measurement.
{"formula": "NH4LiBeF4", "space_group": "Pna2_1", "property": "refractive index and optical absorption", "method": {"name": "r²SCAN by independent particles, moved to HSE06's gap, without excitons, local fields, phonons or spin–orbit coupling", "program": "dft", "known_error": "In our tests on 54 crystals with direct gaps over 1.2 eV, it missed the refractive index measured below the gap by 3% on average, while Abbe numbers were about a quarter too high, and absorption near the edge was often only half the measured."}, "notes": ["The onsets rest on HSE06's gap, which is too narrow in such halides, and leave out excitons, which lower a real edge and so take back part of that error. In our tests on five, that gap lay from 1.5 eV under the measured edge of absorption to 0.3 above it.", "The remaining notes are on the crystal's structure and ground state.", "The gap in r²SCAN is typically 20 to 30% too narrow, by our tests."], "values": {"refractive_index_at_long_wavelengths": 1.35, "electronic_permittivity": 1.82, "refractive_index_at_589_nm": 1.35, "refractive_index_at_589_nm_by_polarisation": {"along a": 1.36, "along b": 1.35, "along c": 1.35}, "birefringence_at_long_wavelengths": 0.004, "birefringence_at_589_nm": 0.004, "abbe_number": 120, "onset_of_direct_absorption_at_1_per_μm_eV": 9.5, "onset_above_band_gap_eV": 0.4, "onset_of_direct_absorption_at_10_per_μm_eV": 10.03, "direct_absorption_at_589_nm_per_μm": 0, "efficiency_of_an_ideal_solar_cell_0.5_μm_thick_by_direct_absorption_percent": 0.0}, "structure": {"cell": {"a": 8.693, "b": 8.954, "c": 5.108}, "sites": [["Li", "4a", 0.1906, 0.0856, 0], ["Be", "4a", 0.201, 0.9148, 0.5002], ["N", "4a", 0.0029, 0.7338, 0.0108], ["H", "4a", 0.002, 0.2321, 0.3202], ["H", "4a", 0.0103, 0.8254, 0.1298], ["H", "4a", 0.0953, 0.3245, 0.559], ["H", "4a", 0.0988, 0.6681, 0.0414], ["F", "4a", 0.0218, 0.909, 0.4978], ["F", "4a", 0.2395, 0.2698, 0.1224], ["F", "4a", 0.2421, 0.4322, 0.7123], ["F", "4a", 0.2454, 0.5529, 0.1609]], "relaxed_in": "r²SCAN", "starting_structure": "a calculated one from the Materials Cloud three-dimensional crystals database, as copied in the data set Massive Atomic Diversity"}, "ground_state": {"method": "r²SCAN", "program": "dft", "energy_above_hull_meV_per_atom": 0, "magnetic_order": "none"}, "notes_on_the_results": {"notes": ["Every transition is moved up by 1.45 eV, which makes the least direct gap 9.10 eV, as in HSE06. That is also its band gap.", "The transition across r²SCAN's least direct gap, at Γ, is forbidden or nearly so: its Kane energy 2|p|²/m is under 0.01 eV. The first transition at that point whose mean Kane energy is 1 eV or more lies 0.41 eV higher.", "Direct absorption that is under 1 per μm, but can still matter in a thick piece, begins at the least direct gap of 9.10 eV.", "Some polarisation reaches 1 per μm at 9.48 eV, and at 9.62 eV all of them do, a spread of 0.14 eV. By axis, it is first reached at 9.50 eV along a, 9.62 eV along b and 9.48 eV along c.", "Up to 16 eV, the mean ε₂, smoothed, has a peak of 1.3 at 13.7 eV."]}, "run_times": {"this_property": ["HSE06 single point with band energies (44 atoms, 16 k-points, bands at 1 k-point): 38 s on 16 vCPUs (AMD EPYC).", "r²SCAN single point with independent-particle optics, 2 runs (44 atoms, 54 k-points): 34 s (1 k-point for the optics, 85 empty bands) and 3.0 min (119 empty bands) on 16 vCPUs (AMD EPYC).", "Together these used 66 vCPU-minutes."]}}